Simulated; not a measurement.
{"formula": "Rh3SnH", "space_group": "Pm-3m", "property": "Bader charges", "method": {"name": "r²SCAN, with Bader's analysis of the density", "program": "our DFT code", "known_error": "In our tests on over 100 crystals, our DFT code's and VASP's mean charges of an element differed by 0.01 e in the median, and by about 0.3 e at most, in perchlorates, where our DFT code's match a calculation with all the electrons."}, "notes": ["A Bader charge is not an oxidation state: in a salt it's usually smaller, and in an alloy it also counts how the atoms share the space.", "Our own script averages the atoms' charges, and gives any maximum of the density on a bond between two like atoms of a non-metal or metalloid to those atoms.", "Electrons between the atoms, as in an electride, count as an atom's unless the density has a maximum there.", "The values leave out spin–orbit coupling."], "structure": {"cell": {"a": 3.968}, "sites": [["Rh", "3c", 0, 0.5, 0.5], ["Sn", "1a", 0, 0, 0], ["H", "1b", 0.5, 0.5, 0.5]], "relaxed_in": "r²SCAN", "starting_structure": "a calculated one, made by putting other elements into a structure from the Materials Project or the Crystallography Open Database and relaxing it with the learned potential PET-OMat"}, "values": {"mean_charges_e": {"Rh": -0.26, "Sn": 0.9, "H": -0.12}, "mean_basin_volumes_Å3": {"Rh": 15.1, "Sn": 14.5, "H": 2.6}}, "ground_state": {"method": "r²SCAN", "program": "our DFT code", "energy_above_hull_meV_per_atom": 0, "magnetic_order": "none"}, "run_times": {"this_property": ["Our DFT code, r²SCAN single point with Bader charges (5 atoms, 1,372 k-points): 4 s on 4 vCPUs (AMD EPYC)."]}}